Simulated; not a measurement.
{"formula": "Ag6VF12", "space_group": "R-3", "property": "dielectric response", "method": {"name": "PBEsol+U (U = 2.4 eV on V) perturbation theory, at 0 K", "program": "dft", "known_error": "In our tests of PBEsol on magnetic insulators, nearly all with a U, the electronic permittivity was typically 17% above the measured one (17 crystals, whose mean errors ran from 5 to 40%), and the static one typically 15% off, mostly too high, and at worst by about 43% (19, many measured at room temperature), but no tested crystal had a moment on a 4d or 5d metal."}, "notes": ["The remaining notes are on the crystal's structure and ground state.", "r²SCAN can choose the wrong magnetic order, or give one to a crystal that really has none."], "caution": "The crystal's structure or ground state is in some doubt; see the notes after the results.", "structure": {"cell": {"a": 10.059, "c": 9.726}, "sites": [["Ag", "18f", 0.0363, 0.2471, 0.6485], ["V", "3a", 0, 0, 0], ["F", "18f", 0.0169, 0.2276, 0.3947], ["F", "18f", 0.0501, 0.1683, 0.8949]], "relaxed_in": "r²SCAN", "starting_structure": "a calculated one from the Alexandria database"}, "values": {"static_permittivity": null, "electronic_permittivity": null, "ionic_permittivity": null, "refractive_index": null, "principal_refractive_indices": null, "birefringence": null, "reflectance_below_the_gap": null, "electronic_polarisability_Å3_per_formula_unit": null, "static_permittivity_tensor": null, "electronic_permittivity_tensor": null, "born_charges_e": null, "infrared_active_frequencies_cm-1": null, "permittivity_that_each_adds": null, "other_optical_frequencies_cm-1": null, "highest_polar_longitudinal_frequency_cm-1": null}, "ground_state": {"method": "r²SCAN", "program": "dft", "energy_above_hull_meV_per_atom": 17, "magnetic_order": "antiferromagnetic"}, "notes_on_the_results": {"notes": ["No permittivity is given. In r²SCAN the gap is under 0.3 eV, so the crystal was relaxed again in PBEsol+U, with a U of 2.4 eV on V. These results are for that crystal, and the structure that is given is the one from which it began. The new cell is 1.7% smaller, with the space group P-1, and its gap on the k-mesh is 0.03 eV. Any axes, sites and symmetries in these results are that group's. In PBEsol+U the crystal has no gap, so it screens a steady field completely.", "The remaining notes are on the crystal's structure and ground state.", "Without a U, the gap in r²SCAN of a compound with moments on an open d shell can be several times too narrow."]}, "run_times": {"this_property": ["r²SCAN+U+rVV10 single point, 10 runs (38 atoms, spin-polarised): from 12 s (3×3×3 k-mesh) to 1.8 min (80 k-points) on 16 vCPUs, summing to 8.2 min.", "r²SCAN+U+rVV10 search for the lowest filling of the orbitals, 2 runs (38 atoms, spin-polarised, light settings): 6.9 min (8 k-points) and 10 min (9 k-points) on 16 vCPUs (Intel Xeon).", "r²SCAN+U+rVV10 relaxation, 2 runs (38 atoms, 80 k-points, spin-polarised, 14 steps): 5.6 to 9.1 min each on 16 vCPUs (Intel Xeon).", "PBEsol+U single point, 8 runs (38 atoms, 3×3×3 k-mesh, spin-polarised): 10 to 53 s each on 16 vCPUs, summing to 3.8 min.", "PBEsol+U search for the lowest filling of the orbitals, 2 runs (38 atoms, spin-polarised, light settings): 6.8 min (8 k-points) and 7.6 min (9 k-points) on 16 vCPUs (Intel Xeon).", "PBEsol+U relaxation, 4 runs (38 atoms, spin-polarised): from 35 s (80 k-points, 2 steps) to 2.8 min (80 k-points, 20 steps) on 16 vCPUs, summing to 7.8 min.", "PBEsol+U single point with band energies (38 atoms, 175 k-points, bands at 247 k-points, spin-polarised): 5.9 min on 16 vCPUs (Intel Xeon).", "Together these used 19 vCPU-hours."]}}